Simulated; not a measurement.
{"series": "Core levels after a step on amorphous Ta₂O₅ with 4.7 OH per nm²: first M(C₅H₅)(NMe₂)₃ binds at O–H and loses NMe₂ as HNMe₂; and in this step H₂O replaces the grafted group's NMe₂ with OH, releasing HNMe₂", "what_changes": "the central atom M", "about": "These values are gathered from the members' own records, and the series may have further members that aren't given here. A pair of members is compared in the methods that have both. The methods disagree on it if two put it in opposite orders, each by more than any stated margin, and it's otherwise too close to tell if one is within that margin. Signs are counted likewise. A percentage is null where the mean size is within the margin. Agreement between methods doesn't show that they're right.", "quantities": [{"quantity": "O 1s binding energy from the clean face's vacuum level, in eV", "methods_and_checks": ["Plane-wave PAW DFT in VASP 6.6.1, as the difference of total energies with and without a core hole, corrected on a surface for the hole's periodic images. Each functional takes the same structure, which r²SCAN+rVV10 in our DFT code relaxed, mostly from a learned potential's proposal. Each element's binding energies are tied to one measured line, so the functionals' agreement on their size shows little, and it's their changes between members that test them. The runs have a frozen core, and on our test molecules r²SCAN's 2p shifts of Al, Si, P and S were on average 6 to 7% larger than all-electron PySCF's, by up to 0.6 eV, and some metals' were off by as large a share or more. A small shift whose initial- and final-state parts nearly cancel can be off by a larger one. A member with unlike atoms of an element gives the sort that its note names. Unless the quantity names an element, that atom can be of another element from one member to the next, as the one that binds comes first. Outside metals each face has its own zero, its vacuum level, so a change of binding energy between faces includes that of their potentials, and spectra wouldn't show it as it stands. Members can differ in their site and coverage, and their own records have the known errors."], "members": [{"member": "Hf", "note": "1s of O in C7H12HfNO, bonded to H and Hf, and to Ta of the surface; its own record has a doubt; its sort is unchecked against measurements", "r²SCAN": 536.76, "HSE06": 536.8, "PBEsol": 536.77}, {"member": "Zr", "note": "1s of O in C7H12NOZr, bonded to H and Zr; its own record has a doubt; its sort is unchecked against measurements", "r²SCAN": 536.5, "HSE06": 536.47, "PBEsol": 536.53}], "agreement": {"margin": 0.1, "all methods": {"on_each_member's_sign": {"agree": 2, "disagree": 0}, "on_each_pair's_order": {"agree": 1, "disagree": 0}}, "HSE06 against r²SCAN": {"on_each_member's_sign": {"agree": 2, "disagree": 0}, "on_each_pair's_order": {"agree": 1, "disagree": 0}, "mean_difference": 0.005, "mean_absolute_difference_as_percent_of_the_mean_size": 0.0, "mean_absolute_difference_in_changes_between_members_as_percent_of_their_mean_size": 26.9}, "PBEsol against r²SCAN": {"on_each_member's_sign": {"agree": 2, "disagree": 0}, "on_each_pair's_order": {"agree": 1, "disagree": 0}, "mean_difference": 0.02, "mean_absolute_difference_as_percent_of_the_mean_size": 0.0, "mean_absolute_difference_in_changes_between_members_as_percent_of_their_mean_size": 7.7}}}, {"quantity": "N 1s binding energy from the clean face's vacuum level, in eV", "methods_and_checks": ["Plane-wave PAW DFT in VASP 6.6.1, as the difference of total energies with and without a core hole, corrected on a surface for the hole's periodic images. Each functional takes the same structure, which r²SCAN+rVV10 in our DFT code relaxed, mostly from a learned potential's proposal. Each element's binding energies are tied to one measured line, so the functionals' agreement on their size shows little, and it's their changes between members that test them. The runs have a frozen core, and on our test molecules r²SCAN's 2p shifts of Al, Si, P and S were on average 6 to 7% larger than all-electron PySCF's, by up to 0.6 eV, and some metals' were off by as large a share or more. A small shift whose initial- and final-state parts nearly cancel can be off by a larger one. A member with unlike atoms of an element gives the sort that its note names. Unless the quantity names an element, that atom can be of another element from one member to the next, as the one that binds comes first. Outside metals each face has its own zero, its vacuum level, so a change of binding energy between faces includes that of their potentials, and spectra wouldn't show it as it stands. Members can differ in their site and coverage, and their own records have the known errors."], "members": [{"member": "Hf", "note": "1s of N in C7H12HfNO, bonded to 2 C and Hf; its own record has a doubt; its sort is unchecked against measurements", "r²SCAN": 402.81, "HSE06": 402.87, "PBEsol": 402.97}, {"member": "Zr", "note": "1s of N in C7H12NOZr, bonded to 2 C and Zr; its own record has a doubt; its sort is unchecked against measurements", "r²SCAN": 402.62, "HSE06": 402.64, "PBEsol": 402.78}], "agreement": {"margin": 0.1, "all methods": {"on_each_member's_sign": {"agree": 2, "disagree": 0}, "on_each_pair's_order": {"agree": 1, "disagree": 0}}, "HSE06 against r²SCAN": {"on_each_member's_sign": {"agree": 2, "disagree": 0}, "on_each_pair's_order": {"agree": 1, "disagree": 0}, "mean_difference": 0.04, "mean_absolute_difference_as_percent_of_the_mean_size": 0.0, "mean_absolute_difference_in_changes_between_members_as_percent_of_their_mean_size": 21.1}, "PBEsol against r²SCAN": {"on_each_member's_sign": {"agree": 2, "disagree": 0}, "on_each_pair's_order": {"agree": 1, "disagree": 0}, "mean_difference": 0.16, "mean_absolute_difference_as_percent_of_the_mean_size": 0.0, "mean_absolute_difference_in_changes_between_members_as_percent_of_their_mean_size": 0.0}}}, {"quantity": "C 1s binding energy from the clean face's vacuum level, in eV", "methods_and_checks": ["Plane-wave PAW DFT in VASP 6.6.1, as the difference of total energies with and without a core hole, corrected on a surface for the hole's periodic images. Each functional takes the same structure, which r²SCAN+rVV10 in our DFT code relaxed, mostly from a learned potential's proposal. Each element's binding energies are tied to one measured line, so the functionals' agreement on their size shows little, and it's their changes between members that test them. The runs have a frozen core, and on our test molecules r²SCAN's 2p shifts of Al, Si, P and S were on average 6 to 7% larger than all-electron PySCF's, by up to 0.6 eV, and some metals' were off by as large a share or more. A small shift whose initial- and final-state parts nearly cancel can be off by a larger one. A member with unlike atoms of an element gives the sort that its note names. Unless the quantity names an element, that atom can be of another element from one member to the next, as the one that binds comes first. Outside metals each face has its own zero, its vacuum level, so a change of binding energy between faces includes that of their potentials, and spectra wouldn't show it as it stands. Members can differ in their site and coverage, and their own records have the known errors."], "members": [{"member": "Hf", "note": "1s of C in C7H12HfNO, bonded to H, 2 C and Hf; its own record has a doubt; its sort is unchecked against measurements", "r²SCAN": 289.45, "HSE06": 289.57, "PBEsol": 289.48}, {"member": "Zr", "note": "1s of C in C7H12NOZr, bonded to 3 H and N; its own record has a doubt; its sort is unchecked against measurements", "r²SCAN": 290.47, "HSE06": 290.5, "PBEsol": 290.42}], "agreement": {"margin": 0.1, "all methods": {"on_each_member's_sign": {"agree": 2, "disagree": 0}, "on_each_pair's_order": {"agree": 1, "disagree": 0}}, "HSE06 against r²SCAN": {"on_each_member's_sign": {"agree": 2, "disagree": 0}, "on_each_pair's_order": {"agree": 1, "disagree": 0}, "mean_difference": 0.075, "mean_absolute_difference_as_percent_of_the_mean_size": 0.0, "mean_absolute_difference_in_changes_between_members_as_percent_of_their_mean_size": 8.8}, "PBEsol against r²SCAN": {"on_each_member's_sign": {"agree": 2, "disagree": 0}, "on_each_pair's_order": {"agree": 1, "disagree": 0}, "mean_difference": -0.01, "mean_absolute_difference_as_percent_of_the_mean_size": 0.0, "mean_absolute_difference_in_changes_between_members_as_percent_of_their_mean_size": 7.8}}}, {"quantity": "shift from the substrate's own line, of a surface atom that the species has changed, in eV", "methods_and_checks": ["Plane-wave PAW DFT in VASP 6.6.1, as the difference of total energies with and without a core hole, corrected on a surface for the hole's periodic images. Each functional takes the same structure, which r²SCAN+rVV10 in our DFT code relaxed, mostly from a learned potential's proposal. Each element's binding energies are tied to one measured line, so the functionals' agreement on their size shows little, and it's their changes between members that test them. The runs have a frozen core, and on our test molecules r²SCAN's 2p shifts of Al, Si, P and S were on average 6 to 7% larger than all-electron PySCF's, by up to 0.6 eV, and some metals' were off by as large a share or more. A small shift whose initial- and final-state parts nearly cancel can be off by a larger one. A member with unlike atoms of an element gives the sort that its note names. Unless the quantity names an element, that atom can be of another element from one member to the next, as the one that binds comes first. Outside metals each face has its own zero, its vacuum level, so a change of binding energy between faces includes that of their potentials, and spectra wouldn't show it as it stands. Members can differ in their site and coverage, and their own records have the known errors."], "members": [{"member": "Hf", "note": "1s of surface O bonded to 2 Ta, and to Hf of the species; its own record has a doubt; its sort is unchecked against measurements", "r²SCAN": 0.13, "HSE06": 0.13, "PBEsol": 0.12}, {"member": "Zr", "note": "1s of surface O bonded to Ta, and to Zr of the species; its own record has a doubt; its sort is unchecked against measurements", "r²SCAN": -0.59, "HSE06": -0.68, "PBEsol": -0.58}], "agreement": {"margin": 0.1, "all methods": {"on_each_member's_sign": {"agree": 2, "disagree": 0}, "on_each_pair's_order": {"agree": 1, "disagree": 0}}, "HSE06 against r²SCAN": {"on_each_member's_sign": {"agree": 2, "disagree": 0}, "on_each_pair's_order": {"agree": 1, "disagree": 0}, "mean_difference": -0.045, "mean_absolute_difference_as_percent_of_the_mean_size": 12.5, "mean_absolute_difference_in_changes_between_members_as_percent_of_their_mean_size": 12.5}, "PBEsol against r²SCAN": {"on_each_member's_sign": {"agree": 2, "disagree": 0}, "on_each_pair's_order": {"agree": 1, "disagree": 0}, "mean_difference": 0.0, "mean_absolute_difference_as_percent_of_the_mean_size": 2.8, "mean_absolute_difference_in_changes_between_members_as_percent_of_their_mean_size": 2.8}}}]}